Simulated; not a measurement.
{"formula": "BaMo3Se3", "space_group": "P6_3/m", "property": "shifts of the vibrations at Γ with pressure", "method": {"name": "harmonic modes at Γ, from force constants by perturbation theory in r²SCAN, in cells with 2% less and more volume, with the shape and atoms relaxed", "program": "The DFT code, with our own scripts for the modes and their slopes", "known_error": "In our only test on a metal, Sb, the slope was nearly twice the measured one, while in 14 insulators without moments, half of 62 measured slopes, all under 10 cm⁻¹ per GPa, were met within 0.4."}, "notes": ["A Grüneisen parameter is −d ln ν/d ln V, and a slope is that times the frequency over the bulk modulus, both at zero pressure and 0 K.", "In our tests, two codes' Grüneisen parameters differed by up to 0.15 for lines above 170 cm⁻¹, and mostly by up to 0.4 for those from 90 to 150, and none under 90 was compared. For a line near 90 cm⁻¹ that pressure softens fast, they were −5.9 and −4.4.", "In our tests on 20 non-magnetic metals in r²SCAN, 1.5 times the k-points along each axis changed the highest line's Grüneisen parameter by 3% or less in 18, and by 10 and 14% in the other two.", "The k-points can move a metal's low modes far: in our tests a denser mesh raised one by half in one metal, and made a large imaginary one real in another."], "caution": "Some of these results are doubtful; see the notes after them.", "structure": {"cell": {"a": 9.037, "c": 4.498}, "sites": [["Ba", "2c", "1/3", "2/3", 0.25], ["Mo", "6h", 0.0351, 0.183, 0.25], ["Se", "6h", 0.3724, 0.3009, 0.25]], "relaxed_in": "r²SCAN", "starting_structure": "a calculated one from the Materials Project"}, "values": {"highest_mode_slope_cm-1_per_GPa": 1.8, "highest_mode_gruneisen_parameter": 0.35, "least_gruneisen_parameter_of_modes_from_50_cm-1": 0.35, "modes": [{"frequency_cm-1": 60, "symmetry": "Ag", "allowed_in": "Raman", "gruneisen_parameter": 3.9, "slope_cm-1_per_GPa": 4.1, "kinetic_energy_and_motion": "Se 72%, Mo 28%"}, {"frequency_cm-1": 61, "symmetry": "Bg", "allowed_in": "neither Raman nor infrared", "gruneisen_parameter": 2.2, "slope_cm-1_per_GPa": 2.4, "kinetic_energy_and_motion": "Ba 94%"}, {"frequency_cm-1": 72, "symmetry": "E2g", "allowed_in": "Raman", "gruneisen_parameter": 3.5, "slope_cm-1_per_GPa": 4.5, "kinetic_energy_and_motion": "Ba 97%"}, {"frequency_cm-1": 75, "symmetry": "Au", "allowed_in": "infrared", "gruneisen_parameter": 2.7, "slope_cm-1_per_GPa": 3.6, "kinetic_energy_and_motion": "Ba 78%, Mo 18%"}, {"frequency_cm-1": 77, "symmetry": "E1u", "allowed_in": "infrared", "gruneisen_parameter": 3.6, "slope_cm-1_per_GPa": 5.1, "kinetic_energy_and_motion": "Ba 75%, Mo 16%"}, {"frequency_cm-1": 116, "symmetry": "E1g", "allowed_in": "Raman", "gruneisen_parameter": 1.3, "slope_cm-1_per_GPa": 2.7, "kinetic_energy_and_motion": "Se 83%, Mo 17%"}, {"frequency_cm-1": 124, "symmetry": "Bu", "allowed_in": "neither Raman nor infrared", "gruneisen_parameter": 1.2, "slope_cm-1_per_GPa": 2.6, "kinetic_energy_and_motion": "Se 97%"}, {"frequency_cm-1": 126, "symmetry": "E2g", "allowed_in": "Raman", "gruneisen_parameter": 1.6, "slope_cm-1_per_GPa": 3.8, "kinetic_energy_and_motion": "Se 94%"}, {"frequency_cm-1": 127, "symmetry": "E1u", "allowed_in": "infrared", "gruneisen_parameter": 1.5, "slope_cm-1_per_GPa": 3.5, "kinetic_energy_and_motion": "Se 86%"}, {"frequency_cm-1": 133, "symmetry": "E2u", "allowed_in": "neither Raman nor infrared", "gruneisen_parameter": 1.1, "slope_cm-1_per_GPa": 2.5, "kinetic_energy_and_motion": "Se 96%"}, {"frequency_cm-1": 138, "symmetry": "E2g", "allowed_in": "Raman", "gruneisen_parameter": 1.3, "slope_cm-1_per_GPa": 3.2, "kinetic_energy_and_motion": "Se 76%, Mo 23%"}, {"frequency_cm-1": 142, "symmetry": "Bg", "allowed_in": "neither Raman nor infrared", "gruneisen_parameter": 1.4, "slope_cm-1_per_GPa": 3.5, "kinetic_energy_and_motion": "Se 90%"}, {"frequency_cm-1": 170, "symmetry": "Au", "allowed_in": "infrared", "gruneisen_parameter": 1.13, "slope_cm-1_per_GPa": 3.4, "kinetic_energy_and_motion": "Se 60%, Mo 38%; stretches Mo–Se"}, {"frequency_cm-1": 170, "symmetry": "Bu", "allowed_in": "neither Raman nor infrared", "gruneisen_parameter": 0.86, "slope_cm-1_per_GPa": 2.6, "kinetic_energy_and_motion": "Se 95%; stretches Mo–Se"}, {"frequency_cm-1": 180, "symmetry": "Ag", "allowed_in": "Raman", "gruneisen_parameter": 0.87, "slope_cm-1_per_GPa": 2.8, "kinetic_energy_and_motion": "Mo 67%, Se 33%; stretches Mo–Se"}, {"frequency_cm-1": 191, "symmetry": "Ag", "allowed_in": "Raman", "gruneisen_parameter": 0.84, "slope_cm-1_per_GPa": 2.9, "kinetic_energy_and_motion": "Se 95%; stretches Mo–Se"}, {"frequency_cm-1": 194, "symmetry": "E1u", "allowed_in": "infrared", "gruneisen_parameter": 0.99, "slope_cm-1_per_GPa": 3.4, "kinetic_energy_and_motion": "Se 67%, Mo 33%; stretches Mo–Se"}, {"frequency_cm-1": 213, "symmetry": "E1g", "allowed_in": "Raman", "gruneisen_parameter": 0.72, "slope_cm-1_per_GPa": 2.8, "kinetic_energy_and_motion": "Mo 83%, Se 17%; stretches Mo–Se"}, {"frequency_cm-1": 217, "symmetry": "E2g", "allowed_in": "Raman", "gruneisen_parameter": 0.52, "slope_cm-1_per_GPa": 2.0, "kinetic_energy_and_motion": "Mo 86%"}, {"frequency_cm-1": 220, "symmetry": "Bg", "allowed_in": "neither Raman nor infrared", "gruneisen_parameter": 1.03, "slope_cm-1_per_GPa": 4.1, "kinetic_energy_and_motion": "Mo 96%; stretches Mo–Se"}, {"frequency_cm-1": 251, "symmetry": "Bu", "allowed_in": "neither Raman nor infrared", "gruneisen_parameter": 0.75, "slope_cm-1_per_GPa": 3.4, "kinetic_energy_and_motion": "Mo 96%; stretches Mo–Se"}, {"frequency_cm-1": 259, "symmetry": "Bu", "allowed_in": "neither Raman nor infrared", "gruneisen_parameter": 0.73, "slope_cm-1_per_GPa": 3.4, "kinetic_energy_and_motion": "Mo 95%; stretches Mo–Se"}, {"frequency_cm-1": 261, "symmetry": "E2u", "allowed_in": "neither Raman nor infrared", "gruneisen_parameter": 0.67, "slope_cm-1_per_GPa": 3.2, "kinetic_energy_and_motion": "Mo 96%; stretches Mo–Se"}, {"frequency_cm-1": 263, "symmetry": "E1u", "allowed_in": "infrared", "gruneisen_parameter": 0.36, "slope_cm-1_per_GPa": 1.7, "kinetic_energy_and_motion": "Mo 97%; stretches Mo–Se"}, {"frequency_cm-1": 268, "symmetry": "E2g", "allowed_in": "Raman", "gruneisen_parameter": 0.71, "slope_cm-1_per_GPa": 3.5, "kinetic_energy_and_motion": "Mo 86%; stretches Mo–Se"}, {"frequency_cm-1": 277, "symmetry": "Ag", "allowed_in": "Raman", "gruneisen_parameter": 0.35, "slope_cm-1_per_GPa": 1.8, "kinetic_energy_and_motion": "Mo 99%"}], "bulk_modulus_GPa": 56, "percent_change_of_axes_for_1_percent_of_volume": {"a": 0.44, "c": 0.13}}, "ground_state": {"method": "r²SCAN", "program": "dft", "energy_above_hull_meV_per_atom": 61, "magnetic_order": "none"}, "notes_on_the_results": {"notes": ["If it's really a metal, free electrons largely hide the infrared lines.", "A separate calculation of its harmonic spectrum, by frozen waves, found no imaginary mode at its own wavevectors."]}, "run_times": {"this_property": ["r²SCAN relaxation in a fixed cell, 5 runs (14 atoms, 396 k-points): from 11 s (1 step) to 38 s (3 steps) on 16 vCPUs, summing to 1.9 min.", "r²SCAN DFPT Γ-point phonons with their ground state, 3 runs (14 atoms, 396 k-points): 35 to 64 min each on 16 vCPUs, summing to 2.2 h.", "Together these used 36 vCPU-hours."]}}